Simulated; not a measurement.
{"formula": "Cu3AgIn", "space_group": "C2/m", "property": "orbital make-up of the electronic states", "method": {"name": "r²SCAN, with Löwdin's projections of the states", "program": "our DFT code", "known_error": "In our tests on 61 crystals, our DFT code and VASP agreed within 0.05 eV on a centre and 1 point on a share nine times in ten, but another choice of orbitals often changes a share by 10 to 60% of itself, and typically moves a centre by 0.1 eV, or by 0.3 for an early metal's d and 0.7 for a metal's p."}, "notes": ["Our DFT code projects the states on free atoms' orbitals, made orthogonal by Löwdin's method, and our own script averages over energy, so counts and shares are approximate.", "A shell's centre is the mean energy of the middle 80% of its filled states, over all its element's atoms, and its marks are the means around their 10% and 90% points. Its count includes its share of the bonds, so a formally empty shell has one too.", "Energies are from the Fermi level, and states are counted down to −12 eV, or −17 for In 5s and In 5p. A shell may have gaps between its marks, so its centre is a mean and needn't be a level. Weight in a distant band can pull a mark far out, and the centre too.", "Densities of states are of both spins, and are converged to about 5%, except beside narrow peaks and in dips. Those at the Fermi level are averaged over about 0.1 eV, so beside a steep edge they take in its tail.", "These states are calculated without spin–orbit coupling, which would split In 5p."], "caution": "Some of these results are doubtful; see the notes after them.", "values": {"filled_shells": {"Cu 3d": {"electrons_per_atom": 9.8, "centre_eV": -2.99, "lower_mark_eV": -4.3, "upper_mark_eV": -2.0}, "Ag 4d": {"electrons_per_atom": 9.8, "centre_eV": -4.99, "lower_mark_eV": -6.0, "upper_mark_eV": -3.3}, "In 5s": {"electrons_per_atom": 1.3, "centre_eV": -6.28, "lower_mark_eV": -9.2, "upper_mark_eV": -1.3}, "In 5p": {"electrons_per_atom": 2.7, "centre_eV": -3.71, "lower_mark_eV": -7.3, "upper_mark_eV": -0.5}}, "states_at_the_fermi_level_per_eV_per_atom": 0.27, "mean_states_per_eV_per_atom_in_ranges_from_the_fermi_level": {"−1.5 to 0 eV": 0.35, "−0.3 to 0 eV": 0.29, "0 to 0.3 eV": 0.29, "0 to 1.5 eV": 0.25}, "shares_at_the_fermi_level_percent": {"In 5p": 32, "Cu 3d": 18, "In 5s": 6, "Ag 4d": 4, "the rest": 41}, "states_at_the_fermi_level_per_eV_per_atom_of_its_element": {"Cu 3d": 0.08, "Ag 4d": 0.049, "In 5s": 0.075, "In 5p": 0.43}}, "structure": {"cell": {"a": 12.607, "b": 4.984, "c": 4.853, "beta": 103.68}, "sites": [["Cu", "2a", 0, 0, 0], ["Cu", "2c", 0, 0, 0.5], ["Cu", "8j", 0.1497, 0.2523, 0.3405], ["Ag", "4i", 0.439, 0, 0.2158], ["In", "4i", 0.1949, 0, 0.8618]], "relaxed_in": "r²SCAN", "starting_structure": "a calculated one from the Alexandria database"}, "ground_state": {"method": "r²SCAN", "program": "our DFT code", "energy_above_hull_meV_per_atom": 71, "magnetic_order": "none"}, "notes_on_the_results": {"notes": ["Within 1.5 eV of the Fermi level the density of states, per eV and atom and averaged over about 0.1 eV, is highest (0.45) at the lower end of that range. Within 1.5 eV of the Fermi level it is lowest (0.19) at +0.95 eV.", "The rest of the states lies in shells that aren't named, such as most elements' outer s, or in no orbital, as between the atoms. At the Fermi level it is so large that the named shells are a poor description. Most metals' empty p shells aren't projected on, so their neighbours' counts and shares take in part of that weight.", "The remaining notes are on the crystal's structure and ground state.", "The crystal's relaxation began in space group P-1 with 10 atoms in the primitive cell, and ended within 0.03 Å of the higher symmetry of space group C2/m."]}, "run_times": {"this_property": ["Our DFT code, r²SCAN single point with density of states (10 atoms, 384 k-points, 2,156-point k-mesh for the density of states): 91 s on 16 vCPUs (AMD EPYC)."]}}